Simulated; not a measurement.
{"formula": "V14MoRu", "space_group": "P4/mmm", "property": "relaxed structure and formation energy", "method": {"name": "r²SCAN", "program": "dft", "known_error": "On magnetic metals in our tests, it missed measured formation enthalpies by 0.08 eV per atom and volumes by 2% on average. Its competing phases and elements may have used any of our builds. Put on one zero, their energies agreed within 0.13 meV per atom in nine of ten, but about one magnetic run in fifty ended in another state."}, "notes": ["A learned potential took the relaxation's first steps, and DFT finished it. No distortion of lower symmetry was looked for, except any that an order of spins or orbitals brings, so the crystal may be unstable against one.", "The hull is built from a list of measured and predicted phases of these elements, in the same method. Most of those were relaxed by a learned potential and then loosely by DFT, which in a few left the potential's cell as it was.", "In our tests the cohesive energies of 22 transition metals missed by 0.4 eV per atom on average, and a compound carries its elements' errors in proportion.", "The states at the Fermi level are averaged over about 0.1 eV.", "A label such as V1 counts that element's sites, in the structure's order.", "The formation energy is relative to bcc V, bcc Mo and hcp Ru.", "Our list of phases has no other structure of this formula, so none was compared.", "r²SCAN can give a metal moments that are too large, or that the real one lacks, and can choose the wrong order."], "structure": {"cell": {"a": 5.979, "c": 5.991}, "sites": [["V", "1a", 0, 0, 0], ["V", "1c", 0.5, 0.5, 0], ["V", "2e", 0, 0.5, 0.5], ["V", "2f", 0, 0.5, 0], ["V", "8r", 0.2513, 0.2513, 0.2487], ["Mo", "1b", 0, 0, 0.5], ["Ru", "1d", 0.5, 0.5, 0.5]], "relaxed_in": "r²SCAN", "before_relaxation": {"source": "a calculated one from the Alexandria database", "space_group": "P4/mmm", "cell": {"a": 6.01, "c": 6.015}, "sites": [["V", "1a", 0, 0, 0], ["V", "1c", 0.5, 0.5, 0], ["V", "2e", 0, 0.5, 0.5], ["V", "2f", 0, 0.5, 0], ["V", "8r", 0.2511, 0.2511, 0.2487], ["Mo", "1b", 0, 0, 0.5], ["Ru", "1d", 0.5, 0.5, 0.5]]}}, "values": {"formation_energy_eV_per_atom": -0.112, "energy_above_hull_meV_per_atom": 13, "cohesive_energy_eV_per_atom": 4.95, "band_gap_eV": 0.0, "states_at_fermi_level_per_eV_per_atom": 1.32, "unenhanced_sommerfeld_coefficient_mJ_per_K2_per_mol_of_atoms": 3.12, "density_g_per_cm3": 7.06, "volume_Å3_per_atom": 13.38, "magnetic_order": "ferromagnetic", "kind_of_order_is_decided_in_this_method": true, "net_moment_μB_per_formula_unit": 2.51, "dimensions_of_bonding": 3, "is_polar": false, "nearest_neighbours_Å": {"V–V": 2.58, "V–Ru": 2.59, "V–Mo": 2.6}, "neighbours": {"V1": "12 V (8 at 2.60 and 4 at 2.99 Å) and 2 Mo at 3.00 Å", "V2": "12 V (8 at 2.58 and 4 at 2.99 Å) and 2 Ru at 3.00 Å", "V3": "10 V (8 at 2.60 and 2 at 3.00 Å), 2 Mo at 2.99 Å and 2 Ru at 2.99 Å", "V4": "14 V (8 at 2.59, 4 at 2.99 and 2 at 3.00 Å)", "V5": "12 V (6 at 2.58 to 2.60 and 6 at 2.97 to 3.01 Å), 1 Ru at 2.59 Å and 1 Mo at 2.60 Å", "Mo": "14 V (8 at 2.60, 4 at 2.99 and 2 at 3.00 Å)", "Ru": "14 V (8 at 2.59, 4 at 2.99 and 2 at 3.00 Å)"}, "lowest_mixture_of_other_formulas": [{"formula": "V7Ru", "space_group": "I4/mmm", "share_of_atoms": 0.5, "formation_energy_eV_per_atom": -0.198, "structure_is_from": "Alexandria"}, {"formula": "V14Mo", "space_group": "P-1", "share_of_atoms": 0.412, "formation_energy_eV_per_atom": -0.04, "structure_is_from": "our own calculations"}, {"formula": "V3Mo2", "space_group": "R-3m", "share_of_atoms": 0.087, "formation_energy_eV_per_atom": -0.121, "structure_is_by_analogy": true}], "energy_above_that_mixture_meV_per_atom": 13}, "notes_on_the_results": {"notes": ["The relaxed crystal is itself among the listed phases, one from Alexandria."]}, "run_times": {"relaxation_and_ground_state": ["The learned potential PET-OMat, first guess at the structure, which DFT may not use (16 atoms): 8 s on 4 vCPUs (AMD EPYC).", "r²SCAN single point, 14 runs (16 atoms): from 12 s (150 k-points, light settings) to 48 s (150 k-points, spin-polarised, light settings) on 4 vCPUs (AMD EPYC), summing to 6.4 min.", "r²SCAN single point, 7 runs: from 11 s (16 atoms, 150 k-points, spin-polarised, light settings) to 2.6 min (32 atoms, 8×8×8 k-mesh, spin-polarised) on 16 vCPUs (AMD EPYC), summing to 6.5 min.", "r²SCAN relaxation, 6 runs: from 8 s (16 atoms, 192 k-points, 5 steps) to 5.6 min (32 atoms, 8×8×8 k-mesh, spin-polarised, 9 steps) on 16 vCPUs (AMD EPYC), summing to 8.5 min.", "r²SCAN single point with band energies (16 atoms, 1,024 k-points, bands at 123 k-points, spin-polarised): 39 s on 16 vCPUs (AMD EPYC).", "Together these used 4.6 vCPU-hours."]}}